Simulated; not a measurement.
{"formula": "CaRu4P3", "space_group": "P4/mmm", "property": "Bader charges", "method": {"name": "r²SCAN, with Bader's analysis of the density", "program": "our DFT code", "known_error": "In our tests on over 100 crystals, our DFT code's and VASP's mean charges of an element differed by 0.01 e in the median, and by about 0.3 e at most, in perchlorates, where our DFT code's match a calculation with all the electrons."}, "notes": ["Sites are numbered by element in the order of the structure's list, and are given only where an element's atoms differ by 0.05 e or more.", "A Bader charge is not an oxidation state: in a salt it's usually smaller, and in an alloy it also counts how the atoms share the space.", "Our own script averages the atoms' charges, and gives any maximum of the density on a bond between two like atoms of a non-metal or metalloid to those atoms.", "Electrons between the atoms, as in an electride, count as an atom's unless the density has a maximum there."], "values": {"mean_charges_e": {"Ca": 1.4, "Ru": -0.08, "P": -0.36}, "charges_of_unlike_sites_e": {"P1": -0.23, "P2": -0.43}, "mean_basin_volumes_Å3": {"Ca": 12.7, "Ru": 16.0, "P": 15.4}}, "structure": {"cell": {"a": 3.981, "c": 7.761}, "sites": [["Ca", "1a", 0, 0, 0], ["Ru", "4i", 0, 0.5, 0.3213], ["P", "1b", 0, 0, 0.5], ["P", "2h", 0.5, 0.5, 0.1771]], "relaxed_in": "r²SCAN", "starting_structure": "a calculated one from the Alexandria database"}, "ground_state": {"method": "r²SCAN", "program": "our DFT code", "energy_above_hull_meV_per_atom": 67, "magnetic_order": "none"}, "run_times": {"this_property": ["Our DFT code, r²SCAN single point with Bader charges (8 atoms, 810 k-points): 23 s on 4 vCPUs (AMD EPYC)."]}}